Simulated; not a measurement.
{"formula": "Mg2In2SeS4", "space_group": "P-3m1", "property": "spin–orbit splittings at the band edges", "method": {"name": "r²SCAN with spin–orbit coupling", "program": "dft", "known_error": "In our tests on 11 semiconductors with no atom heavier than tellurium, r²SCAN's split-off energies were typically 5% under the measured ones (in Carrier and Wei, arXiv:cond-mat/0403409), while its gaps are usually too narrow, and its spin splittings have had only one test against measurement (Sakano et al., arXiv:1205.3005)."}, "notes": ["The bands, and so the gap, were made self-consistent with spin–orbit coupling, with no atom moved.", "The crystal has an inversion, which with time reversal keeps every level twofold, so no band's spins are split."], "caution": "The crystal's structure or ground state is in some doubt; see the notes after the results.", "values": {"r²SCAN_gap_without_the_coupling_eV": 0.95, "r²SCAN_gap_with_the_coupling_eV": 0.83, "valence_top_at": "Γ", "conduction_bottom_at": "Γ", "valence_spin_splitting_meV": 0, "valence_spin_splitting_coefficient_α_eV_Å": 0, "conduction_spin_splitting_meV": 0, "conduction_spin_splitting_coefficient_α_eV_Å": 0}, "structure": {"cell": {"a": 3.889, "c": 15.75}, "sites": [["Mg", "2d", "1/3", "2/3", 0.1013], ["In", "2d", "1/3", "2/3", 0.6676], ["Se", "1a", 0, 0, 0], ["S", "2d", "1/3", "2/3", 0.4038], ["S", "2d", "1/3", "2/3", 0.8187]], "relaxed_in": "r²SCAN+rVV10", "starting_structure": "a calculated one, made by putting other elements into a structure from the Materials Project or the Crystallography Open Database and relaxing it with the learned potential PET-OMat"}, "ground_state": {"method": "r²SCAN+rVV10", "program": "dft", "energy_above_hull_meV_per_atom": 55, "magnetic_order": "none"}, "notes_on_the_results": {"notes": ["Without the coupling, neither edge is a threefold level that lies clear of the other bands, so no split-off energy is given.", "The remaining notes are on the crystal's structure and ground state.", "At its size, the gap in r²SCAN+rVV10 is typically 20 to 40% too narrow, by our tests, and can be under half the real one."]}, "run_times": {"this_property": ["r²SCAN single point, 2 runs (9 atoms): 7 s (225 k-points) and 8 s (72 k-points) on 4 vCPUs (Intel Xeon).", "r²SCAN single point with band energies, 2 runs (9 atoms, 144 k-points): 6 s (bands at 4 k-points) and 9 s (bands at 95 k-points) on 4 vCPUs.", "r²SCAN+SOC single point with band energies (9 atoms, 98 k-points, with a search for the band edges over many further k-points): 8 s on 16 vCPUs (AMD EPYC).", "Together these used 4.1 vCPU-minutes."]}}